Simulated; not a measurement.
{"formula": "TlAgO2", "space_group": "R-3m", "property": "relaxed structure and formation energy", "method": {"name": "r²SCAN", "program": "our DFT code", "known_error": "On oxides and halides in our tests, it missed measured formation enthalpies by 0.07 eV per atom and volumes by 1% on average. Its competing phases and elements may have used any of our builds. Put on one zero, their energies agreed within 0.13 meV per atom in nine of ten, but about one magnetic run in fifty ended in another state."}, "notes": ["A learned potential took the relaxation's first steps, and DFT finished it. No distortion of lower symmetry was looked for, except any that an order of spins or orbitals brings, so the crystal may be unstable against one.", "The values with spin–orbit coupling rest on a further run, with no atom moved. All the others leave it out. In our tests on six compounds, our DFT code and VASP differed by 0.01 eV per atom on average in the coupling's effect on the formation energy.", "The hull is built from a list of measured and predicted phases of these elements, in the same method. Most of those were relaxed by a learned potential and then loosely by DFT, which in a few left the potential's cell as it was.", "In our tests the cohesive energies of 22 transition metals missed by 0.4 eV per atom on average, and a compound carries its elements' errors in proportion.", "Without spin–orbit coupling, which lowers free atoms of Tl, Pb, Bi and Po, the cohesive energy is too high.", "The states at the Fermi level are averaged over about 0.1 eV.", "The formation energy is relative to hcp Tl, fcc Ag and O₂ molecules.", "r²SCAN puts Cu's and Ag's filled d levels too high, so such a compound's gap is typically 0.8 to 1.5 eV too narrow, and can close."], "values": {"formation_energy_eV_per_atom": -0.553, "energy_above_hull_meV_per_atom": 0, "cohesive_energy_eV_per_atom": 3.21, "band_gap_eV": 0.0, "states_at_fermi_level_per_eV_per_atom": 0.13, "unenhanced_sommerfeld_coefficient_mJ_per_K2_per_mol_of_atoms": 0.3, "density_g_per_cm3": 8.78, "volume_Å3_per_atom": 16.27, "magnetic_order": "none", "formation_energy_with_spin_orbit_eV_per_atom": -0.527, "band_gap_with_spin_orbit_eV": 0.0, "states_at_fermi_level_with_spin_orbit_per_eV_per_atom": 0.13, "dimensions_of_bonding": 3, "is_polar": false, "nearest_neighbours_Å": {"Ag–O": 2.07, "Tl–O": 2.28}, "neighbours": {"Tl": "6 O at 2.28 Å [TlO₆ octahedron, angles 82 to 98°]", "Ag": "2 O at 2.07 Å (180° apart)", "O": "1 Ag at 2.07 Å and 3 Tl at 2.28 Å"}, "shortest_distances_of_other_pairs_Å": {"Tl–Tl": 3.43, "Ag–Ag": 3.43, "Tl–Ag": 3.76}, "lowest_mixture_of_other_formulas": [{"formula": "Tl2O3", "space_group": "Ia-3", "share_of_atoms": 0.625, "formation_energy_eV_per_atom": -0.783, "structure_is_from": "the Materials Project"}, {"formula": "Ag2O", "space_group": "Pn-3m", "share_of_atoms": 0.375, "formation_energy_eV_per_atom": -0.148, "structure_is_from": "the Materials Project"}], "energy_above_that_mixture_meV_per_atom": -8}, "structure": {"cell": {"a": 3.427, "c": 19.199}, "sites": [["Tl", "3a", 0, 0, 0], ["Ag", "3b", 0, 0, 0.5], ["O", "6c", 0, 0, 0.3921]], "relaxed_in": "r²SCAN", "before_relaxation": {"source": "a calculated one from the Materials Cloud three-dimensional crystals database, as copied in the data set Massive Atomic Diversity", "space_group": "R-3m", "cell": {"a": 3.422, "c": 19.088}, "sites": [["Tl", "3a", 0, 0, 0], ["Ag", "3b", 0, 0, 0.5], ["O", "6c", 0, 0, 0.3926]]}}, "notes_on_the_results": {"notes": ["Through its 6 O, Tl shares edges with 6 Tl. That count leaves out Ag.", "Another structure of this formula, one from the Materials Project in space group P6_3/mmc, is level with the crystal, and has nearly the same volume.", "The relaxed crystal is itself among the listed phases, one built by analogy.", "No lower state came from starting with parallel or opposed spins.", "It has no gap, as the valence and conduction bands overlap, by at least 0.41 eV.", "With spin–orbit coupling it has no gap, as the valence and conduction bands overlap by at least 0.36 eV. Without it there is none, as they overlap by at least 0.41 eV. The two overlaps come from different k-points, so a change in them needn't all be the coupling's."]}, "run_times": {"relaxation_and_ground_state": ["Our DFT code, r²SCAN single point, 8 runs: from 4 s (4 atoms, 392 k-points, light settings) to 10 s (8 atoms, 196 k-points, spin-polarised, light settings) on 4 vCPUs, summing to 56 s.", "Our DFT code, r²SCAN relaxation (4 atoms, 578 k-points, 4 steps): 12 s on 4 vCPUs (Intel Xeon).", "Our DFT code, r²SCAN relaxation (4 atoms, 4,000 k-points, 5 steps): 11 s on 16 vCPUs (AMD EPYC).", "Our DFT code, r²SCAN single point with band energies, 3 runs (4 atoms, 722 k-points): from 6 s (bands at 37 k-points) to 16 s (bands at 319 k-points) on 4 vCPUs, summing to 28 s.", "Our DFT code, r²SCAN single point with band energies (4 atoms, 722 k-points, bands at 1,258 k-points): 10 s on 16 vCPUs (AMD EPYC).", "Our DFT code, r²SCAN single point with density of states (4 atoms, 2,646 k-points): 13 s on 4 vCPUs (AMD EPYC).", "Our DFT code, r²SCAN+SOC single point with density of states (4 atoms, 2,646 k-points): 16 s on 16 vCPUs (AMD EPYC).", "Our DFT code, r²SCAN+SOC single point with band energies (4 atoms, 2,646 k-points, bands at 11 k-points): 15 s on 16 vCPUs (AMD EPYC).", "Together these used 21 vCPU-minutes."]}}